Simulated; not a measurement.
{"formula": "La3RhTe2", "space_group": "I4/mmm", "property": "relaxed structure and formation energy", "method": {"name": "r²SCAN+rVV10", "program": "dft"}, "notes": ["A learned potential took the relaxation's first steps, and DFT finished it. No distortion of lower symmetry was looked for, except any that an order of spins or orbitals brings, so the crystal may be unstable against one.", "The values with spin–orbit coupling rest on a further run, with no atom moved. All the others leave it out.", "The hull is built from a list of measured and predicted phases of these elements, in the same method. Most of those were relaxed by a learned potential and then loosely by DFT, which in a few left the potential's cell as it was.", "In our tests the cohesive energies of 22 transition metals missed by 0.4 eV per atom on average, and a compound carries its elements' errors in proportion.", "The states at the Fermi level are averaged over about 0.1 eV.", "A label such as La1 counts that element's sites, in the structure's order.", "The formation energy is relative to double hcp La, fcc Rh and trigonal Te.", "Our list of phases has no other structure of this formula, so none was compared."], "structure": {"cell": {"a": 4.524, "c": 18.672}, "sites": [["La", "2a", 0, 0, 0], ["La", "4e", 0, 0, 0.3579], ["Rh", "2b", 0, 0, 0.5], ["Te", "4e", 0, 0, 0.1747]], "relaxed_in": "r²SCAN+rVV10", "before_relaxation": {"source": "a calculated one from the Alexandria database", "space_group": "I4/mmm", "cell": {"a": 4.532, "c": 18.77}, "sites": [["La", "2a", 0, 0, 0], ["La", "4e", 0, 0, 0.3561], ["Rh", "2b", 0, 0, 0.5], ["Te", "4e", 0, 0, 0.1743]]}}, "values": {"formation_energy_eV_per_atom": -1.427, "energy_above_hull_meV_per_atom": 61, "cohesive_energy_eV_per_atom": 5.35, "band_gap_eV": 0.0, "states_at_fermi_level_per_eV_per_atom": 0.68, "unenhanced_sommerfeld_coefficient_mJ_per_K2_per_mol_of_atoms": 1.6, "density_g_per_cm3": 6.73, "volume_Å3_per_atom": 31.84, "magnetic_order": "none", "formation_energy_with_spin_orbit_eV_per_atom": -1.422, "band_gap_with_spin_orbit_eV": 0.0, "states_at_fermi_level_with_spin_orbit_per_eV_per_atom": 0.68, "dimensions_of_bonding": 3, "is_polar": false, "nearest_neighbours_Å": {"La–Rh": 2.65, "La–Te": 3.26}, "neighbours": {"La1": "4 Rh at 3.20 Å and 2 Te at 3.26 Å", "La2": "1 Rh at 2.65 Å and 5 Te (4 at 3.26 and 1 at 3.42 Å)", "Rh": "6 La (2 at 2.65 and 4 at 3.20 Å, the nearest two 180° apart) [octahedron, uneven bonds]", "Te": "6 La (5 at 3.26 and 1 at 3.42 Å) [TeLa₆ octahedron, angles 79 to 101°]"}, "lowest_mixture_of_other_formulas": [{"formula": "LaTe", "space_group": "Fm-3m", "share_of_atoms": 0.667, "formation_energy_eV_per_atom": -1.842, "structure_is_from": "the Materials Project"}, {"formula": "LaRh", "space_group": "P6_3/mmc", "share_of_atoms": 0.333, "formation_energy_eV_per_atom": -0.777, "structure_is_from": "Alexandria"}], "energy_above_that_mixture_meV_per_atom": 61}, "notes_on_the_results": {"notes": ["Through its 2 Te, La1 shares corners with 10 La (La–Te–La 79 to 180°). Through its 5 Te, La2 shares edges with 8 La, and corners with 9 La (La–Te–La 79 to 180°). That count leaves out Rh.", "No lower state came from starting with parallel or opposed spins."], "on_the_method": {"known_error": "On compounds with a large volume per atom in our tests, it missed measured formation enthalpies by 0.06 eV per atom and volumes by 1.7% on average. Its competing phases and elements may have used any of our builds. Put on one zero, their energies agreed within 0.13 meV per atom in nine of ten, but about one magnetic run in fifty ended in another state."}}, "run_times": {"relaxation_and_ground_state": ["The learned potential PET-MAD, first guess at the structure, which DFT may not use (6 atoms): 14 s on 4 vCPUs (AMD EPYC).", "r²SCAN+rVV10 single point, 11 runs: from 9 s (6 atoms, 200 k-points, light settings) to 32 s (12 atoms, 100 k-points, spin-polarised, light settings) on 4 vCPUs (AMD EPYC), summing to 3.2 min.", "r²SCAN+rVV10 single point, 2 runs (12 atoms, 100 k-points, spin-polarised, light settings): 8 to 20 s each on 16 vCPUs (AMD EPYC).", "r²SCAN+rVV10 relaxation (6 atoms, 243 k-points, 6 steps): 11 s on 16 vCPUs (AMD EPYC).", "r²SCAN+rVV10 single point with band energies (6 atoms, 243 k-points, bands at 127 k-points): 7 s on 16 vCPUs (AMD EPYC).", "r²SCAN+rVV10 single point with density of states (6 atoms, 147 k-points, 1,176-point k-mesh for the density of states): 18 s on 4 vCPUs (AMD EPYC).", "r²SCAN+rVV10+SOC single point with density of states (6 atoms, 147 k-points, 1,176-point k-mesh for the density of states): 22 s on 16 vCPUs (AMD EPYC).", "Together these used 33 vCPU-minutes."]}}